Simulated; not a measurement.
{"formula": "LiCrO2", "space_group": "Fd-3m", "property": "Bader charges", "method": {"name": "r²SCAN+U (U = 1 eV on Cr), with Bader's analysis of the density", "program": "our DFT code", "known_error": "In our tests on over 100 crystals, our DFT code's and VASP's mean charges of an element differed by 0.01 e in the median, and by about 0.3 e at most, in perchlorates, where our DFT code's match a calculation with all the electrons."}, "notes": ["A Bader charge is not an oxidation state: in a salt it's usually smaller, and in an alloy it also counts how the atoms share the space.", "Our own script averages the atoms' charges, and gives any maximum of the density on a bond between two like atoms of a non-metal or metalloid to those atoms.", "The remaining notes are on the crystal's structure and ground state.", "In our tests on oxides, the gap in r²SCAN with a U missed measured ones by 0.5 eV on average, and was about as often too wide as too narrow.", "r²SCAN+U can choose the wrong magnetic order, or give one to a crystal that really has none."], "caution": "The crystal's structure or ground state is in some doubt; see the notes after the results.", "structure": {"origin_choice": 2, "cell": {"a": 8.229}, "sites": [["Li", "16c", 0, 0, 0], ["Cr", "16d", 0.5, 0.5, 0.5], ["O", "32e", 0.2574, 0.2574, 0.2574]], "relaxed_in": "r²SCAN+U (U = 1 eV on Cr)", "starting_structure": "a calculated one from the Open Quantum Materials Database"}, "values": {"mean_charges_e": {"Li": 0.9, "Cr": 1.81, "O": -1.36}, "mean_basin_volumes_Å3": {"Li": 2.9, "Cr": 7.5, "O": 12.2}}, "ground_state": {"method": "r²SCAN+U", "program": "our DFT code", "energy_above_hull_meV_per_atom": 0, "magnetic_order": "antiferromagnetic"}, "notes_on_the_results": {"notes": ["The remaining notes are on the crystal's structure and ground state.", "In its magnetic order, a distortion strains the crystal by up to 0.3% and shifts atoms by up to 0.01 Å, which is averaged out in the structure that is given."]}, "run_times": {"this_property": ["Our DFT code, r²SCAN+U single point with Bader charges (32 atoms, 150 k-points, spin-polarised): 61 s on 16 vCPUs (Intel Xeon)."]}}